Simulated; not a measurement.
{"formula": "Ti8CN7", "space_group": "Fm-3m", "property": "thermal expansion", "method": {"name": "the quasi-harmonic approximation to first order (Grüneisen's relation), by finite displacements in r²SCAN", "program": "The DFT code for the forces and stresses, with our own scripts for the phonons and their sums", "known_error": "In our test of r²SCAN on 24 metals, mostly elements, the mean coefficient near 300 K was typically 10% from the measured one, and nine in ten were within 27%."}, "notes": ["The phonons are frozen waves at one special wavevector, in a supercell of 32 atoms, with the crystal pulled and pushed by up to 0.8%.", "The modes and the stiffness are kept as at 0 K, so above 300 K a real crystal's coefficient usually rises further than these do.", "The full quasi-harmonic approximation, which lets the crystal soften as it swells and here, as a simplification, takes each frequency as a straight line in the strain, is no surer than the first order.", "In our test, a finer set of wavevectors typically moved the Grüneisen parameter of a group of modes by under 0.1, but by up to 0.4, and its mean frequency by up to 6%.", "The listed modes are at the volume of 0 K, and their Grüneisen parameters are for pressure from all sides. A single mode's is less sure than a group's, above all at a low frequency.", "Left out are defects, melting and other changes of phase, and any anharmonicity beyond the modes' shift with strain.", "A mean coefficient is over the directions, and at one temperature unless a range is named. The bulk moduli are Reuss's bound. Those at 0 and 300 K are the static lattice's at those temperatures' volumes, so they have only the softening that comes from swelling. The modes are grouped by frequency, and their Grüneisen parameters are weighted by heat capacity. Those, the thermal pressures and any compliances are at the volume of 0 K with zero-point motion, and the mean coefficient is the thermal pressure over three times the modulus there."], "values": {"mean_linear_expansion_at_300_K_1e-6_per_K": 7.2, "mean_linear_expansion_by_temperature_1e-6_per_K": {"100 K": 2.5, "200 K": 5.5, "300 K": 7.2, "400 K": 8.1, "500 K": 8.6, "700 K": 9.1, "1000 K": 9.4, "1300 K": 9.6}, "mean_linear_expansion_from_300_to_1000_K_1e-6_per_K": 8.8, "fully_quasi_harmonic_expansion_at_300_K_1e-6_per_K": 7.5, "electrons_part_of_expansion_1e-6_per_K": 0.1, "mean_gruneisen_parameter_at_300_K": 1.9, "mean_frequency_by_third_of_the_modes_cm-1": {"lowest": 215, "middle": 397, "highest": 562}, "gruneisen_parameter_by_third_of_the_modes": {"lowest": 2.2, "middle": 1.8, "highest": 1.6}, "part_of_mean_expansion_by_third_of_the_modes_1e-6_per_K": {"lowest": 3.5, "middle": 2.2, "highest": 1.5}, "thermal_pressure_at_300_K_MPa_per_K": 6.2, "zero_point_swelling_percent_of_volume": 0.75, "volume_at_300_K_Å3_per_atom": 9.66, "density_at_300_K_g_per_cm3": 5.3, "static_bulk_modulus_GPa": 291, "bulk_modulus_at_0_K_GPa": 283, "bulk_modulus_at_300_K_GPa": 280, "heat_capacity_at_constant_pressure_at_300_K_J_per_K_mol_atoms": 19.0, "specific_heat_at_300_K_J_per_g_K": 0.616, "electrons_part_of_heat_capacity_J_per_K_mol_atoms": 0.3, "calculated_wavevectors": [{"at": "X", "modes_as_cm-1_and_gruneisen_parameter": [[162, 4.2], [165, 4.1], [165, 4.1], [174, 3.65], [181, 3.49], [202, 2.94], [203, 0.6], [203, 0.6], [206, 0.67], [206, 0.67], [244, 2.38], [260, 2.23], [264, 0.98], [267, 1.97], [267, 1.97], [269, 1.03], [269, 1.03], [273, 1.0], [292, 1.65], [292, 1.65], [302, 1.79], [302, 1.6], [302, 1.6], [322, 1.58], [489, 2.16], [489, 2.16], [498, 2.0], [501, 2.08], [503, 2.11], [503, 2.11], [509, 2.07], [509, 2.07], [522, 1.74], [522, 1.77], [528, 1.75], [528, 1.75], [529, 1.74], [529, 1.74], [534, 1.67], [543, 1.63], [546, 1.62], [560, 1.63], [560, 1.63], [568, 1.57], [577, 1.53], [639, 1.3], [656, 1.29], [656, 1.29]]}]}, "structure": {"cell": {"a": 8.488}, "sites": [["Ti", "8c", 0.25, 0.25, 0.25], ["Ti", "24e", 0.2475, 0, 0], ["C", "4a", 0, 0, 0], ["N", "4b", 0.5, 0.5, 0.5], ["N", "24d", 0, 0.25, 0.25]], "relaxed_in": "r²SCAN", "starting_structure": "an ordered model of a disordered alloy, made by putting other elements into a structure from the Materials Project or the Crystallography Open Database and relaxing it with the learned potential PET-OMat"}, "ground_state": {"method": "r²SCAN", "program": "dft", "energy_above_hull_meV_per_atom": 1, "magnetic_order": "none"}, "notes_on_the_results": {"notes": ["The wavevectors were chosen by the learned potentials PET-OMAD and PET-MAD, which give 6.2 and 7.1 × 10⁻⁶/K for the mean coefficient, on structures that the potentials relaxed and DFT didn't. In our tests such a set typically missed a denser one's mean coefficient by 1%, and one time in ten by 4%.", "No mode at these wavevectors has a negative Grüneisen parameter.", "In DFT the crystal has no imaginary mode at the wavevectors that were calculated for these numbers, near the volume that zero-point motion gives it. The electrons are smeared by 0.25 eV, which can hide an instability that comes from states near the Fermi level. The crystal is stable throughout the zone in the learned potentials PET-OMAD, PET-MAD and PET-OMat, on structures that the potentials relaxed and DFT didn't.", "A separate calculation of its harmonic spectrum, by frozen waves, found no imaginary mode at its own wavevectors."]}, "run_times": {"this_property": ["The learned potential PET-OMAD, relaxation, and quasi-harmonic phonons in supercells (16-atom unit cell): 98 s on 4 vCPUs (AMD EPYC).", "The learned potential PET-MAD, relaxation, and quasi-harmonic phonons in supercells (16-atom unit cell): 75 s on 4 vCPUs (AMD EPYC).", "The learned potential PET-OMat, relaxation, and quasi-harmonic phonons in supercells (16-atom unit cell): 97 s on 4 vCPUs (AMD EPYC).", "r²SCAN single point, 8 runs (16 atoms, 6×6×6 k-mesh): 7 to 20 s each on 4 vCPUs (AMD EPYC), summing to 2.1 min.", "r²SCAN single point, 10 runs (32 atoms, 96 k-points): 35 to 43 s each on 16 vCPUs (AMD EPYC), summing to 6.6 min.", "Together these used 2.2 vCPU-hours."]}}